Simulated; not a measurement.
{"film": "amorphous Si₄O₅N₂", "guest": "Cd", "charge": "0", "method": "Plane-wave PAW DFT in our DFT code, at Γ, in fixed periodic cells with one added atom of the guest. Many starts were proposed by a learned potential, and r²SCAN found every structure here, with a cutoff of 330 eV, coarse grids and a held total spin. Energies are single points at those structures, with a free spin and the program's search for lower electronic states, in r²SCAN, r²SCAN+rVV10 and PBEsol at 570 eV, and in HSE06 and DD-PBE0 at 510 eV. (The cutoffs are smooth, and the program's warnings quote their upper ends, 10% higher.) Another method may prefer another site, spin or path than r²SCAN's. DD-PBE0 is PBE0 with 1/ε∞ of exact exchange, here 0.39. A full shell with a wide gap was tested for a magnetic state only in r²SCAN. There is no spin–orbit coupling, and no thermal or zero-point term. A cell's highest filled and lowest empty Kohn–Sham levels are given where they lie at the guest, shifted for its images, which can put them outside the gap.", "cells": "The film is modelled by 6 periodic cells, with no surface, which were chosen from 32 for a low energy, a wide gap and few dangling bonds. First learned NEP potentials quenched them from the melt at a median rate of about 4 K/ps and a chosen density, with springs against gas molecules, and the learned PET-MAD-S 1.6 annealed those. r²SCAN, in an earlier build of our DFT code, then aged each by keeping whichever of over 100 local disturbances lowered it, and r²SCAN+rVV10 relaxed it to zero stress. This record uses 2 of them.", "check_against_measurements": "This film and charge haven't been checked. In the method's main check, which it missed, singly charged ions' barriers in SiO₂ and As₂Se₃ were about a quarter too low. Six looser comparisons were from 56% too low to 31% too high, and four disputed or doubtful measurements were missed by factors of 2 to 9.", "known_errors": "Cells' barriers scatter by a median 21% of their mean. A missed chain leaves a barrier too high, and a missed site too low. Searched twice as hard from another seed, 11 barriers under 2.8 eV moved by a mean of 7% (37% at worst). Higher ones are usually too high: 11 moved by a mean of 12% (39% at worst), mostly downwards. The RPA, at r²SCAN's structures, differed from 113 full shells' barriers by a mean of 4%, and VASP's r²SCAN from 14 barriers by 1%. In cells four times as large, 9 barriers at charge +1 moved by a mean of 1.4%, and 3 other saddles weren't found again. Real films have rarer and deeper traps, and other defects, than a few small cells do.", "film_alone": {"atoms_in_a_cell": {"N": 20, "O": 50, "Si": 40}, "density_g_per_cm3": 2.5, "r²SCAN_permittivity_at_Γ_as_a_median_of_three_cells": {"static": 4.71, "optical": 2.55}, "gap_at_Γ_eV": {"r²SCAN": 4.7, "r²SCAN+rVV10": 4.6, "PBEsol": 4.09, "HSE06": 5.65, "DD-PBE0": 7.7}}, "definitions": "A cell's barrier is the highest top on the lowest chain of hops found that takes the guest from its lowest site to a site at least 10 Å away, and counts from the lowest site. The search, in r²SCAN, pulled the guest from the low sites in many directions, ran elastic bands between some of them, converged the saddles that mattered, and relaxed to both sides of each. The other methods were run only at the first site and r²SCAN's one or two highest tops, so they can miss their own highest. It's that atom's own barrier, with no field and no other defect. The charge is the whole cell's, and the barrier has no correction for its images. The film's strain energy is that of its atoms as they stand, with the guest taken away, over the untouched film. Its lasting change compares the last site with the first, each emptied and relaxed. Two of the film's atoms count as bonded up to 0.33 Å over their covalent radii's sum, unless both are Si, Ge, B or P and they share two or more N, O or C neighbours. A bond is listed as broken or made only if their distance also changes by over 0.5 Å, and a metal's contacts with metals, Si or Ge aren't listed.", "this_charge's_mean_energy_over_the_stablest_at_mid-gap_eV": {"r²SCAN": 0.0, "HSE06": 0.0}, "mean_barrier_eV": {"r²SCAN": 2.03, "r²SCAN+rVV10": 1.99, "PBEsol": 1.83, "HSE06": 2.15, "DD-PBE0": 2.28}, "methods_spread_percent_of_r²SCAN's": 22, "methods_agree_on_the_cells'_order": true, "rates": {"about": "log₁₀ of the rate a second of such a move, from each method's mean barrier, with an assumed prefactor of 10¹³ a second, no field, and the film and the charge unchanged. An error of 0.2 eV is 1.5 powers of ten at 400 °C.", "100 °C": {"r²SCAN": -14.4, "r²SCAN+rVV10": -13.9, "PBEsol": -11.7, "HSE06": -16.0, "DD-PBE0": -17.8, "r²SCAN's_slowest_and_fastest_cells": [-27.3, -1.6]}, "400 °C": {"r²SCAN": -2.2, "r²SCAN+rVV10": -1.9, "PBEsol": -0.7, "HSE06": -3.1, "DD-PBE0": -4.1, "r²SCAN's_slowest_and_fastest_cells": [-9.3, 4.9]}}, "by_cell": {"cell 1": {"search": "143 pulls and 3 bands met 18 sites and 5 converged saddles, in 2,189 force calls, until nothing was left to try.", "barrier_eV": {"r²SCAN": 1.08, "r²SCAN+rVV10": 1.03, "PBEsol": 0.91, "HSE06": 1.22, "DD-PBE0": 1.21}, "r²SCAN": {"lowest_site": {"film's_bonds_changed": "none", "neighbours_Å": "none (the nearest is O at 3.26)", "guest's_Bader_charge_e": 0.13, "cell's_moment_μB": 0, "highest_filled_level": {"over_the_film's_valence_edge_eV": 1.76, "share_on_the_guest": 0.74}, "film's_strain_energy_eV": 0.01, "atoms_within_3.6_Å_of_the_guest_xyz": "O -0.99 0.86 -2.99; O 2.33 0.25 2.30; O -1.06 -3.11 -0.55; O 1.59 -2.83 -1.02; O -2.55 1.97 -1.21; O -2.69 -1.83 1.17; O -2.00 2.57 1.21; N 2.96 1.92 0.00; Si 3.37 0.59 1.07"}, "highest_top": {"distance_from_the_lowest_site_Å": 10.3, "film's_bonds_changed_since_then": "none", "neighbours_Å": "O 2.68", "guest's_Bader_charge_e": 0.16, "cell's_moment_μB": 0, "highest_filled_level": {"over_the_film's_valence_edge_eV": 2.82, "share_on_the_guest": 0.61}, "film's_strain_energy_eV": 0.27, "atoms_within_3.6_Å_of_the_guest_xyz": "O 2.31 0.18 1.34; N 0.41 2.73 0.33; O -1.39 -0.88 -2.25; O 1.57 -2.32 0.84; Si -2.62 -0.95 -1.22; O -2.95 0.49 -0.66; O -2.40 -2.00 -0.03; O 0.33 1.60 2.79; Si 2.30 -1.35 1.85; Si -0.28 2.84 1.90; Si -0.16 3.39 -1.16"}, "hops": [{"top_eV": 0.18, "neighbours_at_the_top_Å": "none (the nearest is O at 2.93)", "next_site_eV": 0.01, "neighbours_there_Å": "none (the nearest is O at 3.19)", "guest_moves_Å": 3.4, "film's_largest_move_Å": 0.1}, {"top_eV": 0.67, "neighbours_at_the_top_Å": "N 2.74", "next_site_eV": 0.53, "neighbours_there_Å": "none (the nearest is O at 2.81)", "guest_moves_Å": 5.5, "film's_largest_move_Å": 0.1, "lesser_sites_passed": 1}, {"top_eV": 1.08, "neighbours_at_the_top_Å": "O 2.68", "next_site_eV": 0.65, "neighbours_there_Å": "none (the nearest is O at 2.82)", "guest_moves_Å": 5.5, "film's_largest_move_Å": 0.2, "lesser_sites_passed": 1}], "film's_bonds_changed_at_the_end": "none", "lasting_change_in_the_film_eV": 0.0}}, "cell 2": {"search": "4 paths that a learned potential proposed, 503 pulls (44 of them drawing together atoms of the film that had lost a bond) and 27 bands met 63 sites and 26 converged saddles, in 13,725 force calls, until nothing was left to try.", "barrier_eV": {"r²SCAN": 2.98, "r²SCAN+rVV10": 2.96, "PBEsol": 2.76, "HSE06": 3.09, "DD-PBE0": 3.36}, "r²SCAN": {"lowest_site": {"film's_bonds_changed": {"broken": {"Si–N": 1, "Si–O": 1}, "made": {"Si–O": 1}}, "neighbours_Å": "N 2.16, Si 2.48, O 2.53, O 2.58", "guest's_Bader_charge_e": 0.72, "cell's_moment_μB": 0, "film's_strain_energy_eV": 2.87, "atoms_within_3.6_Å_of_the_guest_xyz": "N -0.18 1.90 -1.00; Si 0.23 -2.01 1.44; O 1.48 1.66 1.20; O -2.52 -0.27 0.46; O 2.73 -0.42 0.65; Si 1.02 2.65 -0.04; Si -2.68 -1.23 -0.89; O 2.32 -1.53 -1.55; O -2.02 -2.59 -0.25; Si 2.71 0.76 1.75; O -1.02 -2.15 2.49; N 0.61 -3.39 0.45; N -2.10 -1.27 -2.52"}, "highest_top": {"distance_from_the_lowest_site_Å": 1.4, "film's_bonds_changed_since_then": {"broken": {"Si–N": 2}, "made": {"Si–O": 2}}, "neighbours_Å": "N 2.03, Si 2.32", "guest's_Bader_charge_e": 0.44, "cell's_moment_μB": 0, "film's_strain_energy_eV": 5.37, "atoms_within_3.6_Å_of_the_guest_xyz": "N 0.93 1.72 -0.55; Si -0.97 -2.11 0.01; Si 0.04 2.19 -1.89; Si 2.10 2.05 0.63; O 2.38 0.84 1.69; O -2.19 -2.02 1.09; O 0.27 -3.04 0.89; N -1.20 1.32 -2.82; O -1.04 2.97 1.21; O -1.96 0.31 2.76; N -0.89 -3.03 -1.34"}, "hops": [{"top_eV": 2.9, "neighbours_at_the_top_Å": "O 2.53, O 2.61, Si 2.69, O 2.70, N 2.71", "next_site_eV": 1.01, "neighbours_there_Å": "N 2.09, Si 2.37", "guest_moves_Å": 1.2, "film's_largest_move_Å": 1.6, "lesser_sites_passed": 1}, {"top_eV": 2.98, "neighbours_at_the_top_Å": "N 2.03, Si 2.32", "next_site_eV": 1.5, "neighbours_there_Å": "N 2.23, N 2.24, Si 2.34, N 2.69", "guest_moves_Å": 2.0, "film's_largest_move_Å": 1.8, "lesser_sites_passed": 1}, {"top_eV": 2.9, "neighbours_at_the_top_Å": "N 2.21, N 2.58, Si 2.71, Si 2.79", "next_site_eV": 1.74, "neighbours_there_Å": "N 2.23, N 2.32, Si 2.55", "guest_moves_Å": 2.2, "film's_largest_move_Å": 1.4}, {"top_eV": 2.32, "neighbours_at_the_top_Å": "N 2.34, N 2.64, Si 2.68", "next_site_eV": 1.35, "neighbours_there_Å": "none (the nearest is O at 2.99)", "guest_moves_Å": 2.3, "film's_largest_move_Å": 0.9}, {"top_eV": 2.86, "neighbours_at_the_top_Å": "O 2.70", "next_site_eV": 1.4, "neighbours_there_Å": "none (the nearest is O at 2.78)", "guest_moves_Å": 1.2, "film's_largest_move_Å": 1.7, "lesser_sites_passed": 3}, {"top_eV": 2.38, "neighbours_at_the_top_Å": "O 2.40, Si 2.84", "next_site_eV": 2.07, "neighbours_there_Å": "none (the nearest is O at 2.72)", "guest_moves_Å": 5.0, "film's_largest_move_Å": 0.2}], "film's_bonds_changed_at_the_end": {"broken": {"Si–O": 1}, "made": {"Si–N": 1, "Si–O": 1}}, "lasting_change_in_the_film_eV": -0.94}}}, "run_times": ["further relaxations at one charge, in r²SCAN at the searches' cutoff, in our DFT code, 2 runs (111 atoms): 70 to 81 s each on one H100.", "a stretch of the search for hops, in r²SCAN at the searches' cutoff, in our DFT code, 3 runs (111 atoms): 261 to 1,331 s each on one H100.", "single points in r²SCAN, with the search for lower states, in our DFT code, 6 runs (110 to 111 atoms): 59 to 537 s each on 8 vCPUs (AMD EPYC 9755).", "single points in r²SCAN, then r²SCAN+rVV10, then PBEsol, with the search for lower states, in our DFT code, 5 runs (111 atoms): 73 to 115 s each on 8 vCPUs (AMD EPYC 9755).", "single points in HSE06, then DD-PBE0, with the search for lower states, in our DFT code, 5 runs (111 atoms): 15 to 17 s each on one H100.", "relaxations of the film with the guest taken out, in r²SCAN at the searches' cutoff, in our DFT code, 2 runs (110 atoms): 128 to 348 s each on 4 vCPUs (AMD EPYC 9755).", "searches for saddles and their ends with a learned potential, and not DFT, 2 runs (111 atoms): 447 to 467 s each on one shared H100.", "saddles from proposed paths, in r²SCAN at the searches' cutoff, in our DFT code (111 atoms): 74 s on one H100.", "bands that could complete a lower chain, in r²SCAN at the searches' cutoff, in our DFT code (111 atoms): 15 s on one H100."]}